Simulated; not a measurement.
{"formula": "NbFeSb", "space_group": "F-43m", "property": "relaxed structure and ground state", "method": {"name": "revTPSS", "program": "VASP 6.6.1", "in_general": "The crystal is relaxed with density functional theory in VASP, a plane-wave PAW code, using revTPSS, a meta-GGA functional, with spin. DFT starts from a learned potential's guess (PET-MAD or PET-OMat) where that lies near the starting structure, and from the starting structure too where the guess goes far. A few collinear magnetic orders are tried wherever a moment survives, and the relaxation keeps the starting symmetry unless such an order lowers it. All this is at 0 K, for perfectly ordered crystals, without zero-point energy, spin–orbit coupling, a Hubbard U or long-range dispersion forces. VASP gives the energies, forces and stresses, and our own optimiser moves the atoms and the cell, with the stress corrected for the finite cutoff.", "caveats": ["In our tests this functional took one or more elements, which it isn't run on, to energies that seem too low by over 0.1 eV per atom. A compound could do the same."]}, "values": {"volume_Å3_per_atom": 17.03, "density_g_per_cm3": 8.79, "formation_energy_eV_per_atom": -0.348, "band_gap_eV": 0.59, "least_direct_gap_eV": 1.29, "magnetic_order": "none"}, "structure": {"cell": {"a": 5.891}, "sites": [["Nb", "4a", 0, 0, 0], ["Fe", "4c", 0.25, 0.25, 0.25], ["Sb", "4b", 0.5, 0.5, 0.5]], "relaxed_in": "revTPSS", "starting_structure": "a calculated one from the Materials Project", "before_relaxation": {"space_group": "F-43m", "cell": {"a": 5.941}, "sites": [["Nb", "4a", 0, 0, 0], ["Fe", "4c", 0.25, 0.25, 0.25], ["Sb", "4b", 0.5, 0.5, 0.5]]}}, "notes_on_the_results": {"notes": ["Relaxed NbFeSb: space group F-43m, 3 atoms in the primitive cell, 17.03 Å³ per atom, 8.79 g/cm³", "Neighbours: Nb has 4 Fe at 2.55 Å and 6 Sb at 2.95 Å. Fe has 4 Sb at 2.55 Å and 4 Nb at 2.55 Å. Sb has 4 Fe at 2.55 Å and 6 Nb at 2.95 Å.", "Formation energy: −0.348 eV per atom, from bcc Nb (space group Im-3m), ferromagnetic bcc Fe (space group Im-3m) and rhombohedral Sb (space group R-3m).", "Magnetism: no moments survive from a start with parallel spins.", "Band gap (revTPSS): 0.59 eV, indirect, from L to X. The least direct gap is 1.29 eV, at X."]}, "run_times": {"this_calculation": ["VASP, revTPSS single point, 3 runs (3 atoms): from 59 s (7×7×7 k-mesh) to 67 s (8×8×8 k-mesh) on 4 vCPUs, summing to 3.2 min.", "The learned potential PET-OMat, finite-difference Hessian to precondition DFT's relaxation (3 atoms): 8 s on 4 vCPUs (AMD EPYC).", "VASP, revTPSS relaxation (3 atoms, 6×6×6 k-mesh, 3 steps): 2.8 min on 4 vCPUs (AMD EPYC).", "VASP, revTPSS single point with band energies (3 atoms, 7×7×7 k-mesh, bands at 118 k-points): 3.5 min on 4 vCPUs (AMD EPYC).", "Together these used 39 vCPU-minutes."]}}